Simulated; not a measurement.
{"formula": "Sr2Eu2SnF10", "space_group": "I4/mmm", "property": "relaxed structure and formation energy", "method": {"name": "r²SCAN", "program": "dft", "known_error": "On oxides and halides in our tests, it missed measured formation enthalpies by 0.07 eV per atom and volumes by 1% on average. Its competing phases and elements may have used any of our builds. Put on one zero, their energies agreed within 0.13 meV per atom in nine of ten, but about one magnetic run in fifty ended in another state."}, "notes": ["A learned potential took the relaxation's first steps, and DFT finished it. No distortion of lower symmetry was looked for, except any that an order of spins or orbitals brings, so the crystal may be unstable against one.", "The values with spin–orbit coupling rest on a further run, with no atom moved and the spins started along c. All the others leave it out.", "The hull is built from a list of measured and predicted phases of these elements, in the same method. Most of those were relaxed by a learned potential and then loosely by DFT, which in a few left the potential's cell as it was.", "A label such as F1 counts that element's sites, in the structure's order.", "Our list of phases has no other structure of this formula, so none was compared.", "r²SCAN can make the volume of a compound of divalent Eu 5% too small.", "Going by its formulas, the lowest mixture of competing phases holds more trivalent Eu than the crystal does. r²SCAN binds that ion too weakly, and so puts the crystal too low against that mixture, by up to about 40 meV per atom.", "r²SCAN can choose the wrong magnetic order in a metal."], "caution": "Some of these results are doubtful; see the notes after them.", "structure": {"cell": {"a": 4.104, "c": 29.018}, "sites": [["Sr", "4e", 0, 0, 0.2002], ["Eu", "4e", 0, 0, 0.3999], ["Sn", "2a", 0, 0, 0], ["F", "4d", 0, 0.5, 0.25], ["F", "8g", 0, 0.5, 0.0511], ["F", "8g", 0, 0.5, 0.1505]], "relaxed_in": "r²SCAN", "before_relaxation": {"source": "a calculated one, made by putting other elements into a structure from the Materials Project or the Crystallography Open Database and relaxing it with the learned potential PET-OMat", "space_group": "I4/mmm", "cell": {"a": 4.154, "c": 29.406}, "sites": [["Sr", "4e", 0, 0, 0.2], ["Eu", "4e", 0, 0, 0.4003], ["Sn", "2a", 0, 0, 0], ["F", "4d", 0, 0.5, 0.25], ["F", "8g", 0, 0.5, 0.0519], ["F", "8g", 0, 0.5, 0.1502]]}}, "values": {"formation_energy_eV_per_atom": -3.788, "energy_above_hull_meV_per_atom": 118, "cohesive_energy_eV_per_atom": 5.12, "band_gap_eV": 0.0, "states_at_fermi_level_per_eV_per_atom": null, "unenhanced_sommerfeld_coefficient_mJ_per_K2_per_mol_of_atoms": null, "density_g_per_cm3": 5.35, "volume_Å3_per_atom": 16.29, "magnetic_order": "ferromagnetic", "kind_of_order_is_decided_in_this_method": false, "net_moment_μB_per_formula_unit": 13.94, "formation_energy_with_spin_orbit_eV_per_atom": -3.784, "band_gap_with_spin_orbit_eV": 0.0, "states_at_fermi_level_with_spin_orbit_per_eV_per_atom": null, "dimensions_of_bonding": 3, "is_polar": false, "nearest_neighbours_Å": {"Eu–F": 2.5, "Sr–F": 2.51, "Sn–F": 2.53}, "neighbours": {"Sr": "8 F at 2.51 Å [SrF₈ cube]", "Eu": "8 F (4 at 2.50 and 4 at 2.52 Å) [EuF₈ cube]", "Sn": "8 F at 2.53 Å [SnF₈ cube]", "F1": "4 Sr at 2.51 Å", "F2": "2 Eu at 2.50 Å and 2 Sn at 2.53 Å", "F3": "2 Sr at 2.51 Å and 2 Eu at 2.52 Å"}, "lowest_mixture_of_other_formulas": [{"formula": "Eu2F5", "space_group": "C2/c", "share_of_atoms": 0.467, "formation_energy_eV_per_atom": -4.216, "structure_is_from": "our own calculations"}, {"formula": "SrF2", "space_group": "Fm-3m", "share_of_atoms": 0.35, "formation_energy_eV_per_atom": -4.24, "structure_is_from": "the Materials Project"}, {"formula": "SrSn2F6", "space_group": "P-1", "share_of_atoms": 0.15, "formation_energy_eV_per_atom": -3.033, "structure_is_by_analogy": true}, {"formula": "Sn", "share_of_atoms": 0.033}], "energy_above_that_mixture_meV_per_atom": 118}, "notes_on_the_results": {"notes": ["Through its 8 F, Sr shares edges with 8 Sr and 4 Eu. Through its 8 F, Eu shares edges with 4 Sr, 4 Eu and 4 Sn. Through its 8 F, Sn shares edges with 8 Eu and 4 Sn.", "The formation energy is relative to fcc Sr (ferromagnetic in r²SCAN, unlike the real metal; the moments lower that metal by about 8 meV per Sr atom), distorted bcc Eu (antiferromagnetic in r²SCAN), grey Sn and F₂ molecules.", "The magnetic order is undecided, since the lowest states are too close to rank with confidence.", "It has no gap, as the valence and conduction bands overlap, by at least 0.13 eV. r²SCAN puts europium's filled 4f states too high, which often closes a gap, and then makes its magnetic order unreliable. In that functional the crystal's electrons nearly fill whole bands, so the real one may well be a semiconductor.", "With spin–orbit coupling it has no gap, as the valence and conduction bands, of both spins together, overlap by at least 0.04 eV. Without it there is none, as they overlap by at least 0.05 eV. The two overlaps come from different k-points, so a change in them needn't all be the coupling's.", "No value is given for the states at the Fermi level or the Sommerfeld coefficient, since the states vary too steeply with energy there for an average to describe them."]}, "run_times": {"relaxation_and_ground_state": ["r²SCAN single point, 10 runs (15 atoms, spin-polarised): from 18 s to 42 s (both of those: 81 k-points, light settings) on 4 vCPUs (Intel Xeon), summing to 4.6 min.", "r²SCAN single point, 8 runs (30 atoms, spin-polarised, light settings): from 8 s to 38 s (both of those: 50 k-points) on 16 vCPUs, summing to 2.6 min.", "r²SCAN relaxation, 3 runs (spin-polarised): from 13 s (15 atoms, 243 k-points, 6 steps) to 89 s (30 atoms, 200 k-points, 2 steps) on 16 vCPUs, summing to 2.3 min.", "r²SCAN single point with band energies, 2 runs (15 atoms, 400 k-points, spin-polarised): 20 s (bands at 13 k-points) and 48 s (bands at 106 k-points) on 16 vCPUs (Intel Xeon).", "r²SCAN single point with density of states (15 atoms, 81 k-points, 648-point k-mesh for the density of states, spin-polarised): 19 s on 16 vCPUs (Intel Xeon).", "r²SCAN+SOC single point with density of states (15 atoms, 81 k-points, 648-point k-mesh for the density of states): 65 s on 16 vCPUs (Intel Xeon).", "r²SCAN+SOC single point with band energies (15 atoms, 81 k-points, bands at 9 k-points): 12 min on 4 vCPUs (Intel Xeon).", "Together these used 3.1 vCPU-hours."]}}